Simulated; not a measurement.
{"formula": "Na2Tl3InI6", "space_group": "C2/m", "property": "electric field gradients and quadrupole couplings", "method": {"name": "r²SCAN+rVV10", "program": "dft", "known_error": "In our tests on 74 crystals, 83 quadrupole couplings of various elements lay typically 10% from the measured ones, and within 25% four times in five, though small ones can be far off."}, "notes": ["The gradients are for atoms at rest. Vzz is the tensor's principal value of largest size. A coupling is the size of eQVzz/h, for the isotope's tabulated quadrupole moment Q (Stone, IAEA, INDC(NDS)-0833, 2021). A site's number counts its element's sites in the structure's order.", "Spin–orbit coupling is left out, which can move the gradients at and beside Tl, In and I. In our tests it moved some heavy elements' by next to nothing, and Bi's in Bi₂Se₃ by over half.", "We haven't compared a gradient at Tl1 and Tl2 with measurement, so the known error doesn't cover it.", "The remaining notes are on the crystal's structure and ground state.", "Without spin–orbit coupling, the gap in r²SCAN+rVV10 of a halide of Tl or Pb is typically about 10% too narrow.", "With spin–orbit coupling a gap in r²SCAN+rVV10 is usually too narrow, so it needn't be nearer the real one than the gap without."], "structure": {"cell": {"a": 20.875, "b": 4.738, "c": 9.673, "beta": 103.78}, "sites": [["Na", "4i", 0.3295, 0, 0.1619], ["Tl", "2a", 0, 0, 0], ["Tl", "4i", 0.3372, 0, 0.6684], ["In", "2c", 0, 0, 0.5], ["I", "4i", 0.1698, 0, 0.6044], ["I", "4i", 0.1721, 0, 0.071], ["I", "4i", 0.4878, 0, 0.246]], "relaxed_in": "r²SCAN+rVV10", "starting_structure": "a calculated one from the Alexandria database"}, "values": {"sites": {"Na": {"Vzz_1e21_V_per_m2": -0.147, "asymmetry": 0.59, "isotope": "23Na", "quadrupole_coupling_size_MHz": 0.369, "highest_NQR_line_MHz": 0.195}, "Tl1": {"Vzz_1e21_V_per_m2": 6.17, "asymmetry": 0.31}, "Tl2": {"Vzz_1e21_V_per_m2": -3.01, "asymmetry": 0.76}, "In": {"Vzz_1e21_V_per_m2": 1.78, "asymmetry": 0.31, "isotope": "115In", "quadrupole_coupling_size_MHz": 33.3, "highest_NQR_line_MHz": 5.5}, "I1": {"Vzz_1e21_V_per_m2": 4.67, "asymmetry": 0.39, "Vzz_axis": "along its bonds to In and Tl", "isotope": "127I", "quadrupole_coupling_size_MHz": 77.7, "highest_NQR_line_MHz": 22.7}, "I2": {"Vzz_1e21_V_per_m2": 2.54, "asymmetry": 0.52, "Vzz_axis": "at 59° to its shortest bond (to Na)", "isotope": "127I", "quadrupole_coupling_size_MHz": 42.3, "highest_NQR_line_MHz": 12.1}, "I3": {"Vzz_1e21_V_per_m2": -3.75, "asymmetry": 0.38, "Vzz_axis": "along its bonds to Na and Tl", "isotope": "127I", "quadrupole_coupling_size_MHz": 62.4, "highest_NQR_line_MHz": 18.2}}}, "ground_state": {"method": "r²SCAN+rVV10", "program": "dft", "energy_above_hull_meV_per_atom": 29, "magnetic_order": "none"}, "notes_on_the_results": {"notes": ["By Löwdin's projections, I1's p orbital along the axis of Vzz holds 1.73 electrons, and the two across it 1.82 each on average; I2's p orbital along the axis of Vzz holds 1.81 electrons, and the two across it 1.83 each on average; I3's p orbital along the axis of Vzz holds 1.82 electrons, and the two across it 1.73 each on average. These counts move charge from anions to cations, so they compare only between sites with like neighbours, and to about 0.03 electron. In our tests an imbalance of under 0.2 electron followed the gradient poorly."]}, "run_times": {"this_property": ["r²SCAN+rVV10 single point with electric field gradients (12 atoms, 96 k-points): 14 s on 16 vCPUs (Intel Xeon).", "r²SCAN+rVV10 single point (12 atoms, 96 k-points): 32 s on 16 vCPUs (Intel Xeon).", "Together these used 12 vCPU-minutes."]}}